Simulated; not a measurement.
{"step": "Al(CH3CH(CH2)CH3)2Cl* → Al(CH3CH(CH2)CH3)2* + Cl*", "abbreviations": {"CH3CH(CH2)CH3": "isobutyl, C4H9"}, "face": "RhAl(110)", "about": "Part of a network of reactions for the thermal atomic layer deposition of RhAl on itself. The slab was cut from the crystal at rev-vdW-DF2's lattice (a = 2.990 Å), and is 6.4 Å thick, with its lowest 50% of atoms held and Al and Rh outermost. In rev-vdW-DF2 it had the lowest surface energy of 8 endings of 5 low-index faces that aren't polar, each in its smallest cell, at chemical potentials midway between those of the film's equilibria with its two neighbouring solids. In rev-vdW-DF2's tests of this slab with Cl, CO and an adatom, a finer k-mesh than the energies' moved an energy of adsorption by up to 0.04 eV (2.3%), a wider cell (where the site was the same) by 0.009 eV (0.5%), and more held layers by 0.06 eV (3.7%), where the percentages are of those energies' mean size.", "method": "Plane-wave PAW DFT in our DFT code. rev-vdW-DF2 made the structures and vibrations, from starts that learned potentials proposed, and r²SCAN+rVV10, optB88-vdW and RPBE are single points on those structures. optB88-vdW is close kin to rev-vdW-DF2, so their agreement shows little, and RPBE has no dispersion, so it binds large fragments too weakly. A star marks what is adsorbed. Each fragment is alone in its cell on a clean face, where a film that grows is crowded and rough. Energies are electronic, with no zero-point energy unless they say so. The slab is Al56Rh56, with its lowest 56 atoms held, in a cell of 1.77 nm² by 25 Å, with a dipole correction. Its k-mesh is 2×2 shifted for structures and 2×2 shifted for energies, which are extrapolated from a Gaussian smearing of 0.2 eV. Each energy had a search for lower electronic states. rev-vdW-DF2's also tested for a magnet, and the other methods have spin only where it found one. Wavenumbers are with the slab held still, so by the reduced mass the stretch of a bond to one of its atoms is too low, by up to about half where that atom is much the lighter. Reactants and products are each at their lowest found, and apart, from runs that aren't among those timed here. Free molecules and solids were relaxed in rev-vdW-DF2 too, in cells and meshes of their own, and each method has one cutoff for them and the slab. Atoms count as bonded within 1.22 times the sum of their covalent radii plus 0.1 Å, and hollows of different stacking aren't told apart.", "search": "The learned potential PET-MAD began 18 scans and 40 guesses with the bonds half made, and refined the lowest, which it also tried at 24 other places. Another learned potential climbed from 32 copies of the lowest tops. DFT tried 3 of the lowest paths, and a lower one may exist. Moves between sites and conformers are taken to be faster than the step. One calculator jumped between all these structures, which is the likely cause of any warning on its trajectory's energy.", "known_errors": ["Against 15 barriers of small molecules on Ru, Rh, Ir and NiAl, derived from measurements (three are those of functionals that match molecular beams, one of them RPBE), the mean absolute error was 0.41 eV (46% of the mean size) in rev-vdW-DF2, 0.50 (55%) in r²SCAN+rVV10, 0.35 (39%) in optB88-vdW and 0.16 (18%) in RPBE. On average rev-vdW-DF2 put the 7 from the gas 0.56 eV (77%) too low, the 5 splittings on the surface 0.29 eV (31%) too low and the 3 recombinations 0.28 eV (22%) too high. In rev-vdW-DF2, 29 differences between them of over 0.2 eV (0.87 on average) were 58% off, and 86% had the right sign. So rev-vdW-DF2 missed our pass mark (0.2 eV and 25%, with differences under 50% off and 85% right in sign). RPBE met it. Trends between faces are barely tested. No measured case had a halogen, a precursor or a large ligand, or was on Mo or a silicide.", "In all 26 whole reactions that were checked against tabulated enthalpies (of metal halides, carbonyls and RuO₄), all four methods put the way from the gaseous precursor to the film too far uphill, by a mean 1.6 to 1.9 eV a molecule (47% to 57% of the mean size). Their spread doesn't show this error, and how it's shared among the steps is unknown.", "A random 162 steps were searched again on PET-MAD alone, about three times as hard and from another seed. In rev-vdW-DF2 its top was over 0.1 eV lower (about 14% of a typical barrier) in 24, and that much higher in 11. Only 10 of the lower ones were converged saddles that lead to the products, and those were at most 0.5 eV lower.", "As a test of the program alone, VASP made r²SCAN+rVV10 single points on the same structures for 1099 steps of smaller fragments without spin. Its barriers differed from our DFT code's by a mean 0.004 eV (0.6% of their mean size), and by at most 0.03."], "outcome": "The top is a saddle that was converged on DFT's forces, with a negative curvature along its mode. DFT relaxations from its two sides gave the structures before and after it. Those could stop at 0.05 eV/Å, so either may be a shelf and no true minimum.", "top_above_the_reactants_eV": {"r²SCAN+rVV10": 0.27, "optB88-vdW": 0.23, "RPBE": 0.09}, "top_above_the_free_molecule_eV": {"r²SCAN+rVV10": -2.15, "optB88-vdW": -1.93, "RPBE": -0.06, "signs": "agree"}, "rates": {"about": "By transition-state theory, at kT/h over the highest in free energy of the top and the two sides, with no tunnelling, diffusion or count of equivalent paths. Where two fragments meet, a constant is per site, and is to be multiplied by both coverages. The adsorbate's atoms vibrate harmonically on a rigid slab, with imaginary modes and those under 50 cm⁻¹ raised to that, which understates the entropy of what is loosely bound.", "°C": [200, 300, 400], "forward": {"rev-vdW-DF2_zero_point_change_to_the_top_eV": 0.02, "rev-vdW-DF2_prefactor_over_the_top_at_300_°C_per_s": "6.8e+12", "log10_rate_constant_per_s": {"rev-vdW-DF2": [10.0, 10.5, 10.8], "r²SCAN+rVV10": [9.7, 10.3, 10.7], "optB88-vdW": [10.1, 10.6, 11.0], "RPBE": [11.7, 11.9, 12.0], "range": [2.0, 1.6, 1.3], "range_without_RPBE": [0.4, 0.3, 0.3]}}, "backward": {"rev-vdW-DF2_zero_point_change_to_the_top_eV": 0.02, "rev-vdW-DF2_prefactor_over_the_top_at_300_°C_per_s": "4.0e+12", "log10_rate_constant_per_s": {"rev-vdW-DF2": [9.3, 9.9, 10.3], "r²SCAN+rVV10": [8.9, 9.5, 10.0], "optB88-vdW": [9.5, 10.1, 10.5], "RPBE": [10.6, 11.0, 11.2], "range": [1.7, 1.5, 1.2], "range_without_RPBE": [0.6, 0.6, 0.5]}}, "from_the_gas": {"about": "Of an ideal gas that is trapped at every collision, and then either leaves or takes this step, on 15 sites a nm².", "collisions_per_site_and_s_at_10_Pa": [6100.0, 5500.0, 5100.0], "log10_chance_per_collision": {"rev-vdW-DF2": [0.0, 0.0, 0.0], "r²SCAN+rVV10": [0.0, 0.0, 0.0], "optB88-vdW": [0.0, 0.0, 0.0], "RPBE": [-5.4, -5.5, -5.5], "range": [5.4, 5.5, 5.5], "range_without_RPBE": [0.0, 0.0, 0.0]}}}, "in_rev-vdW-DF2": {"apart": {"Al(CH3CH(CH2)CH3)2Cl*": "Al to 1 Al and 1 Rh; Cl to 1 Al and 1 Rh", "Al(CH3CH(CH2)CH3)2*": "Al to 1 Rh", "Cl*": "Cl to 1 Al and 2 Rh"}, "along_the_path": {"before": {"eV_against_the_top_on_the_structures_mesh": -0.01, "parting_Al1–Cl28_Å": 2.83, "bonded": "Al to 1 Rh; Cl to 1 Al and 1 Rh"}, "top": {"eV_against_the_top_on_the_structures_mesh": 0.0, "parting_Al1–Cl28_Å": 3.22, "bonded": "Al to 1 Rh; Cl to 1 Al and 1 Rh"}, "after": {"eV_against_the_top_on_the_structures_mesh": -0.01, "parting_Al1–Cl28_Å": 3.72, "bonded": "Al to 1 Rh; Cl to 1 Al and 2 Rh"}}, "at_the_top": {"bonds_to_the_slab_Å": {"Al1–Rh(s)": [2.46], "Cl28–Al(s)": [2.38], "Cl28–Rh(s)": [2.54]}, "own_bonds_Å": {"Al1–C2": 2.0, "C2–C5": 1.53, "C5–H6": 1.16, "C5–C7": 1.53, "C5–C11": 1.53, "Al1–C15": 2.0, "C15–C18": 1.54, "C18–C20": 1.53, "C18–C24": 1.53}, "bader_charge_e": -0.08, "bader_charges_e": {"Al1": 2.04, "C2": -0.65, "C5": 0.06, "C7": 0.02, "C11": 0.02, "C15": -0.67, "C18": 0.08, "C20": 0.02, "C24": 0.03, "Cl28": -0.69}, "work_function_eV": {"clean": 5.02, "with_it": 4.77}, "d_band_centre_of_the_bonded_atoms_when_clean_eV": -1.62, "largest_move_of_a_slab_atom_Å": 0.1, "wavenumbers_cm-1": "13i 28 33 40 54 62 75 90 104 110 122 135 177 198 215 226 231 254 266 284 331 348 367 371 414 435 559 585 608 654 803 811 879 893 929 935 938 948 980 1003 1029 1036 1099 1136 1142 1145 1149 1176 1217 1246 1284 1301 1340 1343 1358 1358 1370 1383 1425 1426 1428 1432 1442 1446 1448 1449 2282 2784 2799 2875 2891 2910 2914 2922 2929 2931 2974 2974 2981 2985 2986 2992 3003 3010", "structure_Å": "Al1 0.00 0.00 2.30; C2 -0.96 -1.28 3.50; H3 -1.19 -0.71 4.42; H4 -0.13 -1.97 3.79; C5 -2.17 -2.08 3.05; H6 -2.22 -2.07 1.90; C7 -2.09 -3.56 3.44; H8 -2.07 -3.66 4.53; H9 -1.18 -4.04 3.04; H10 -2.97 -4.12 3.06; C11 -3.49 -1.47 3.52; H12 -3.58 -0.42 3.22; H13 -3.56 -1.51 4.62; H14 -4.35 -2.02 3.10; C15 1.25 1.28 3.20; H16 2.12 1.35 2.51; H17 1.64 0.82 4.13; C18 0.75 2.70 3.52; H19 0.25 3.12 2.62; C20 1.91 3.64 3.85; H21 2.45 3.29 4.75; H22 1.56 4.67 4.05; H23 2.64 3.68 3.03; C24 -0.28 2.69 4.65; H25 0.19 2.32 5.58; H26 -1.13 2.04 4.43; H27 -0.66 3.70 4.85; Cl28 -2.63 1.83 1.97; Rh(s) 0.13 -0.27 -0.14; Al(s) -2.27 0.54 0.01; Rh(s) -2.41 3.22 -0.15"}}, "notes": ["Whatever has over nine atoms other than H is in a wider cell than the rest. Each energy is taken against its own cell's clean slab.", "No barrier was sought between the gas and its adsorbed state."], "run_times": ["a search for a fragment's poses with the learned potential PET-MAD (140 atoms): 1,026 s on 16 vCPUs (AMD EPYC).", "a search for a step's saddles with the learned potential PET-MAD (140 atoms): 1,256 s on 16 vCPUs (AMD EPYC).", "rev-vdW-DF2 search for a saddle and its ends in our DFT code, with the learned potential PET-MAD choosing the steps (140 atoms): 1,906 s on 16 vCPUs (AMD EPYC).", "rev-vdW-DF2 relaxation of a slab in our DFT code (112 atoms): 67 s on 16 vCPUs (AMD EPYC).", "rev-vdW-DF2 single point on a slab in our DFT code, with a search for lower electronic states, 3 runs (112 to 140 atoms): 44 to 496 s each on 16 vCPUs (AMD EPYC).", "r²SCAN+rVV10 single point on a slab in our DFT code, with a search for lower electronic states, 2 runs (112 to 140 atoms): 207 to 375 s each on 16 vCPUs (AMD EPYC, Intel Xeon).", "optB88-vdW single point on a slab in our DFT code, with a search for lower electronic states, 2 runs (112 to 140 atoms): 58 to 70 s each on 16 vCPUs (AMD EPYC, Intel Xeon).", "RPBE single point on a slab in our DFT code, with a search for lower electronic states, 2 runs (112 to 140 atoms): 45 to 66 s each on 16 vCPUs (AMD EPYC, Intel Xeon).", "searches for saddles and their ends with a learned potential, and not DFT (140 atoms): 31 s on one shared H100.", "rev-vdW-DF2 force constants of an adsorbate by finite differences in our DFT code, 5 runs (140 atoms): 937 to 2,880 s each on 16 vCPUs (AMD EPYC, Intel Xeon)."]}